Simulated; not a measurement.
{"formula": "LaYAsS", "space_group": "R3m", "property": "orbital make-up of the electronic states", "method": {"name": "r²SCAN+rVV10, with Löwdin's projections of the states", "program": "our DFT code", "known_error": "In our tests on 61 crystals, our DFT code and VASP agreed within 0.05 eV on a centre and 1 point on a share nine times in ten, but another choice of orbitals often changes a share by 10 to 60% of itself, and typically moves a centre by 0.1 eV, or by 0.3 for an early metal's d and 0.7 for a metal's p."}, "notes": ["Our DFT code projects the states on free atoms' orbitals, made orthogonal by Löwdin's method, and our own script averages over energy, so counts and shares are approximate.", "A shell's centre is the mean energy of the middle 80% of its filled states, over all its element's atoms, and its marks are the means around their 10% and 90% points. Its count includes its share of the bonds, so a formally empty shell has one too.", "Energies are from the Fermi level, and states are counted down to −12 eV, or −17 for La 5d, Y 4d, As 4s, As 4p and S 3p. A shell may have gaps between its marks, so its centre is a mean and needn't be a level. Weight in a distant band can pull a mark far out, and the centre too.", "Densities of states are of both spins, and are converged to about 5%, except beside narrow peaks and in dips. Those at the Fermi level are averaged over about 0.1 eV, so beside a steep edge they take in its tail.", "The rest of the states lies in shells that aren't named, such as most elements' outer s, or in no orbital, as between the atoms. Most metals' empty p shells aren't projected on, so their neighbours' counts and shares take in part of that weight.", "The d shells of La and Y are wide enough to take in part of the neighbours' states, so their weight in the filled states and at the Fermi level can be too high.", "The f shell of La is empty in the free atom, so its count is mixed in from other states, and its weight in the filled states and at the Fermi level depends much on the projection."], "structure": {"cell": {"a": 4.133, "c": 20.227}, "sites": [["La", "3a", 0, 0, 0], ["Y", "3a", 0, 0, 0.4992], ["As", "3a", 0, 0, 0.2444], ["S", "3a", 0, 0, 0.7554]], "relaxed_in": "r²SCAN+rVV10", "starting_structure": "a calculated one from the Alexandria database"}, "values": {"filled_shells": {"La 5d": {"electrons_per_atom": 2.1, "centre_eV": null, "lower_mark_eV": null, "upper_mark_eV": -0.4}, "La 4f": {"electrons_per_atom": 0.2, "centre_eV": -2.46, "lower_mark_eV": -5.3, "upper_mark_eV": -0.2}, "Y 4d": {"electrons_per_atom": 2.0, "centre_eV": null, "lower_mark_eV": null, "upper_mark_eV": -0.5}, "As 4s": {"electrons_per_atom": 1.5, "centre_eV": -10.91, "lower_mark_eV": -11.1, "upper_mark_eV": -10.6}, "As 4p": {"electrons_per_atom": 3.8, "centre_eV": -2.86, "lower_mark_eV": -3.9, "upper_mark_eV": -2.2}, "S 3p": {"electrons_per_atom": 4.6, "centre_eV": -4.86, "lower_mark_eV": -5.5, "upper_mark_eV": -3.7}}, "states_at_the_fermi_level_per_eV_per_atom": 0.33, "mean_states_per_eV_per_atom_in_ranges_from_the_fermi_level": {"−1.5 to 0 eV": 0.17, "−0.3 to 0 eV": 0.31, "0 to 0.3 eV": 0.36, "0 to 1.5 eV": 0.63}, "shares_at_the_fermi_level_percent": {"La 5d": 41, "Y 4d": 35, "La 4f": 9, "As 4p": 6, "S 3p": 4, "the rest": 5}, "states_at_the_fermi_level_per_eV_per_atom_of_its_element": {"La 5d": 0.55, "La 4f": 0.11, "Y 4d": 0.46, "As 4s": 0.002, "As 4p": 0.08, "S 3p": 0.056}}, "ground_state": {"method": "r²SCAN+rVV10", "program": "our DFT code", "energy_above_hull_meV_per_atom": 27, "magnetic_order": "none"}, "notes_on_the_results": {"notes": ["Part of La 5d lies far down, among the s bands, which pull its lower mark down to −9.5 eV, and can pull its centre too, which comes out at −3.46 eV, so neither is given as a value.", "Part of Y 4d lies far down, among the s bands, which pull its lower mark down to −9.7 eV, and can pull its centre too, which comes out at −3.60 eV, so neither is given as a value.", "Within 1.5 eV of the Fermi level the density of states, per eV and atom and averaged over about 0.1 eV, is highest (1.14) at the upper end of that range. Unaveraged, it is under 0.002, as in a gap or a very light band, from about −1.67 to −1.47 eV."]}, "run_times": {"this_property": ["Our DFT code, r²SCAN+rVV10 single point with density of states (4 atoms, 10×10×10 k-mesh, 19×19×19 k-mesh for the density of states): 20 s on 16 vCPUs (AMD EPYC)."]}}